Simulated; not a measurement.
{"formula": "Na2SnF4", "space_group": "C2/c", "property": "spin–orbit splittings at the band edges", "method": {"name": "r²SCAN with spin–orbit coupling", "program": "dft", "known_error": "In our tests on 11 semiconductors with no atom heavier than tellurium, r²SCAN's split-off energies were typically 5% under the measured ones (in Carrier and Wei, arXiv:cond-mat/0403409), while its gaps are usually too narrow, and its spin splittings have had only one test against measurement (Sakano et al., arXiv:1205.3005)."}, "notes": ["The bands, and so the gap, were made self-consistent with spin–orbit coupling, with no atom moved.", "The crystal has an inversion, which with time reversal keeps every level twofold, so no band's spins are split.", "Coordinates of k are in the reciprocal axes of the conventional cell.", "The remaining notes are on the crystal's structure and ground state.", "The gap of a halide in r²SCAN is typically 25 to 35% too narrow, by our tests."], "structure": {"cell": {"a": 10.966, "b": 5.86, "c": 7.747, "beta": 121.09}, "sites": [["Na", "8f", 0.1747, 0.1178, 0.3061], ["Sn", "4e", 0, 0.5967, 0.25], ["F", "8f", 0.0332, 0.3113, 0.4345], ["F", "8f", 0.2253, 0.4975, 0.3649]], "relaxed_in": "r²SCAN", "starting_structure": "a calculated one from the Alexandria database"}, "values": {"r²SCAN_gap_without_the_coupling_eV": 4.65, "r²SCAN_gap_with_the_coupling_eV": 4.64, "valence_top_at": "near k = (0.46, 0.29, −0.25)", "conduction_bottom_at": "zone-boundary point k = (1, 0, 0)", "valence_spin_splitting_meV": 0, "valence_spin_splitting_coefficient_α_eV_Å": 0, "conduction_spin_splitting_meV": 0, "conduction_spin_splitting_coefficient_α_eV_Å": 0}, "ground_state": {"method": "r²SCAN", "program": "dft", "energy_above_hull_meV_per_atom": 63, "magnetic_order": "none"}, "notes_on_the_results": {"notes": ["Without the coupling, neither edge is a threefold level that lies clear of the other bands, so no split-off energy is given."]}, "run_times": {"this_property": ["r²SCAN+SOC single point with band energies (14 atoms, 45 k-points, with a search for the band edges over many further k-points): 15 s on 16 vCPUs (Intel Xeon)."]}}